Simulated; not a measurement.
{"defect": "a vacancy of O", "place": "1.0 Å into the amorphous HfO₂ from interface 1, amorphous In₂O₃ under amorphous HfO₂", "stack": "amorphous HfO₂ on amorphous In₂O₃", "series": ["the O vacancy in a stack of amorphous HfO₂ on amorphous In₂O₃, by its depth at interface 1, amorphous In₂O₃ under amorphous HfO₂"], "model": "The clean cell has 250 atoms and is 11.0 × 11.0 Å in the plane. It repeats 14 Å of amorphous In₂O₃ and 12 Å of amorphous HfO₂, with no vacuum. The periodic stack has 14 Å of amorphous In₂O₃ and 12 Å of amorphous HfO₂, with two abrupt interfaces and no hydrogen. Both glasses were melted and quenched together, with walls to keep their cations from mixing, on the learned potential NEP89, and then annealed on the learned potential PET-MAD, while a restraint kept the layers from polarising along the normal. This one was chosen from 8 that r²SCAN relaxed, by their energies, gaps, built-in fields and odd coordinations. r²SCAN aged it by keeping whichever of 420 local disturbances lowered it without ordering the glass further, and relaxed its atoms and its period at a fixed area. It is one model of many possible local structures.", "method": "Plane-wave PAW DFT in our DFT code, with waves that fade out about a cutoff of 510 eV and end at 561, the one k-point (¼, ¼, ¼) and 0.01 eV of Gaussian smearing. The meta-GGA r²SCAN and the screened hybrid HSE06 each relaxed all the atoms, at a fixed lattice. The learned potential PET-MAD, which knows no charge, relaxed 40 starts near this site and proposed 4 forms. Rough neutral single points, and then the relaxed states' orbitals, suggested which charges could be stable with the Fermi level between about -0.3 and 3.6 eV on HSE06's scale below. No charge past ±4 was tried, nor past ±2 in a cell that differs from the clean one only by an O atom or an added H. r²SCAN relaxed the likeliest forms, and some that were built by rule, with the charge +2 or 0. In each charge that it held, it also relaxed any new form among the lowest two that another learned potential found from those forms and 32 or more distortions. That search had two rounds, whose starts and forms are counted together, repeats included. The second had more and other distortions, and handed up to twice as many forms to r²SCAN. HSE06 relaxed the lowest of them and further starts, with the charge +2, +1 or 0. Each charge's lowest state was then solved again, in every functional, with a free spin and a search for lower electronic states. A charge counts only if it stays at the defect. Its periodic images are removed by this study's own solution of Komsa and Pasquarello's model, with a Gaussian charge and a fitted dipole between layers of calculated permittivity, lined up at the far atoms. As a check, HSE06 relaxed each state again in a cell of twice the area, without that search. A layer's band edges are calculated apart, in the same functional on a k-mesh, and lined up by the potential at its inner atoms. They are the bulk material's, and lack a thin layer's confinement, though a monolayer's are those of the lone sheet. A crystal's have r²SCAN's shift from spin–orbit coupling, which nothing else has, and a glass's lie in the tails of its bands. No energy has vibrations or temperature.", "known_errors": "Against 10 measured levels of dangling bonds at Si and SiC under SiO₂, HSE06 was 0.58 eV off on average (28% of the gap). That failed our check, as it did no better between like cases than predicting no change. On Si its +1/0 levels were on average 0.31 eV too low (28%), and its 0/−1 levels 0.13 eV too high (12%). On SiC those of a C adatom over a second-layer C, which may not be the measured centre, were 2.01 eV too high (62%). Against 46 measured levels of main-group defects in bulk crystals, placed in the middle of such stacks' channels, HSE06 gave a value for 43, and was 0.13 eV off on average (7% of the gap). That missed our marks, but beat predicting no change between like cases. Against 24 measured levels of transition metals placed likewise, HSE06 was 0.18 eV off on average (13% of the gap). That passed our check. Against 9 measured levels in insulators, which are less surely assigned, HSE06 gave a value for 7, and was 0.54 eV off on average (8% of the insulator's calculated gap), mostly too low. That missed our marks, but beat predicting no change between like cases. Against 36 measured valence offsets at insulators, HSE06 was 0.73 eV off on average (36% of their size), mostly too low. That missed our marks, but beat predicting no change between like cases. HSE06's isotropic hyperfine couplings were a median of 22% from 9 measured ones. That missed our marks, but beat predicting no change between like cases. A 4×4 k-mesh moved r²SCAN's formation energies of seven defects by up to 0.03 eV (about 1%) in a stack on Si that is 12 Å wide, and a Si vacancy's by 0.18 eV (about 5%) in one of 11 Å. The search for forms had one round unless the method says two, and it can miss a lower one, above all in a glass. After one round, a harder search put some charge over 0.1 eV lower in r²SCAN in 18 of 70 random defects, by 0.55 eV on average (19% of those formation energies) and up to 1.3. After two, a third round did so in 8 of 50 others, by 0.47 eV on average (23% of those formation energies) and up to 1.0. A state with fewer than two unpaired electrons had our DFT code's light search for lower electronic states, and its standard one lowered none of 180 such states. In 139 defects, VASP's r²SCAN levels on the same structures differed by 0.02 eV on average (0.8% of the first layer's HSE06 gap).", "notes": ["A cell of twice the area moves HSE06's energy of charge +1 by -0.18 eV, so the values aren't converged to better than that.", "In a cell of twice the area, charge +2 and +1 relaxed to other bonds, which is part of its change there.", "No vacancy was annealed. An ionic glass can close up around an ionised one, so charge +2 may reach lower forms, which would raise its levels. In two bulk cells of amorphous IGZO, anneals gained 0.5 to 0.9 eV, though much of that may have been the glass's own ageing.", "The defect may have further levels in its own layer's wider gap, since a charge whose orbital lies in the bands of amorphous In₂O₃ can't be kept on it here.", "At a level outside the gap of amorphous In₂O₃, one of the two charges would in time give its carrier to those bands. It stays at the defect here, since this thin cell's gap is wider or its own atoms hold it.", "In the cell of twice the area, the stack rearranged far from the defect in charge 0, so that gives no check."], "conventions": "Edges, levels and orbitals count from each functional's own valence edge of amorphous In₂O₃, where that layer comes nearest to the defect. A formation energy has the Fermi level there, and exchanges atoms with O₂ molecules. Atoms keep their numbers in the clean stack. The near atoms' places count from the defect's centre, with z across the layers. Each is at its periodic image nearest that, so a bond may cross the cell's edge. An IAO charge is an atom's charge in our DFT code's intrinsic atomic orbitals. A distortion includes any shift of whole layers against each other, which so small a cell can exaggerate.", "the_site_in_the_clean_stack_in_HSE06": {"atoms": [{"atom": "O68", "bonds_angstrom": ["Hf 2.177", "Hf 2.195", "In 2.241", "Hf 2.248"], "bond_angles_degrees": [96.3, 99.3, 102.4, 105.2, 122.7, 125.4], "iao_charge": -0.8}], "distances_between_its_neighbours_angstrom": [3.26, 3.38, 3.45, 3.53, 3.88, 3.99]}, "band_edges_eV": {"HSE06": {"amorphous In₂O₃": {"valence": 0.0, "conduction": 2.04}, "amorphous HfO₂": {"valence": -0.29, "conduction": 5.26}}, "HISS": {"amorphous In₂O₃": {"valence": 0.0, "conduction": 2.96}, "amorphous HfO₂": {"valence": -0.31, "conduction": 6.04}}, "TASK": {"amorphous In₂O₃": {"valence": 0.0, "conduction": 2.02}, "amorphous HfO₂": {"valence": -0.29, "conduction": 5.02}}, "r²SCAN": {"amorphous In₂O₃": {"valence": 0.0, "conduction": 1.12}, "amorphous HfO₂": {"valence": -0.29, "conduction": 4.16}}}, "lowest held charges as the Fermi level rises through the gap of amorphous In₂O₃": {"HSE06": ["+2"], "HISS": ["+2"], "TASK": ["+2"], "r²SCAN": ["+2"]}, "charge_transition_levels": [{"charges": "+2/+1", "eV": {"HSE06": 3.12, "HISS": 3.68, "TASK": 2.85}, "against amorphous In₂O₃": {"over the conduction edge": ["HSE06", "HISS", "TASK"]}, "in_HSE06": {"both_charges_can_be_the_lowest": false, "mass_weighted_distortion_angstrom_root_u": 6.6, "that without the shift of the whole amorphous In₂O₃ against the rest": 5.5, "note": "The two charges differ in their bonds, so the distortion and any relaxation energy include that rebonding, which may have a barrier.", "from the edges of amorphous In₂O₃, eV": {"over_valence": 3.12, "under_conduction": -1.08}, "from the edges of amorphous HfO₂, eV": {"over_valence": 3.41, "under_conduction": 2.14}, "at the fixed atoms of charge +1": {"vertical_level_eV": 2.11, "relaxation_energy_eV": 1.01}, "eV in a cell of twice the area": 2.82}}, {"charges": "+2/0", "eV": {"HSE06": 3.0, "HISS": 3.6, "TASK": 2.44}, "against amorphous In₂O₃": {"over the conduction edge": ["HSE06", "HISS", "TASK"]}, "in_HSE06": {"both_charges_can_be_the_lowest": true, "note": "The two charges differ in their bonds, so the distortion and any relaxation energy include that rebonding, which may have a barrier.", "from the edges of amorphous In₂O₃, eV": {"over_valence": 3.0, "under_conduction": -0.97}, "from the edges of amorphous HfO₂, eV": {"over_valence": 3.29, "under_conduction": 2.26}}}, {"charges": "+1/0", "eV": {"HSE06": 2.88, "HISS": 3.52, "TASK": 2.04}, "against amorphous In₂O₃": {"over the conduction edge": ["HSE06", "HISS", "TASK"]}, "in_HSE06": {"both_charges_can_be_the_lowest": false, "mass_weighted_distortion_angstrom_root_u": 17.9, "note": "The two charges differ in their bonds, so the distortion and any relaxation energy include that rebonding, which may have a barrier.", "note_on_the_distortion": "Its largest move is O225's, about 6 Å from the defect, and may be a rearrangement of the stack's own. The atoms within 5 Å of the defect give 11.0 Å√u.", "from the edges of amorphous In₂O₃, eV": {"over_valence": 2.88, "under_conduction": -0.85}, "from the edges of amorphous HfO₂, eV": {"over_valence": 3.17, "under_conduction": 2.38}, "at the fixed atoms of charge 0": {"vertical_level_eV": 1.12, "relaxation_energy_eV": 1.77}}}], "U = E(q+1) + E(q−1) − 2E(q), in eV, by q": {"+1": {"HSE06": -0.24, "HISS": -0.15, "TASK": -0.81}}, "charge_states": [{"charge": "+2", "formation_energy_eV": {"HSE06": -1.11, "HISS": -1.91, "r²SCAN": 0.75}, "in_HSE06": {"net_spin_moment_mu_B": 0, "atoms": [{"atom": "Hf153", "bonds_angstrom": {"O177": 2.023, "O106": 2.063, "O116": 2.069, "O206": 2.083, "O60": 2.118, "O231": 2.132}, "iao_charge": 1.53, "iao_charge_in_the_clean_stack": 1.55}, {"atom": "Hf166", "bonds_angstrom": {"O129": 2.005, "O177": 2.013, "O183": 2.039, "O174": 2.072, "O204": 2.139, "O98": 2.271}, "iao_charge": 1.48, "iao_charge_in_the_clean_stack": 1.5}, {"atom": "In24", "bonds_angstrom": {"O107": 2.044, "O202": 2.088, "O84": 2.116, "O61": 2.206, "O174": 2.334}, "iao_charge": 1.19, "iao_charge_in_the_clean_stack": 1.22}, {"atom": "Hf145", "bonds_angstrom": {"O207": 1.896, "O191": 2.018, "O204": 2.064, "O224": 2.177, "O231": 2.183}, "iao_charge": 1.59, "iao_charge_in_the_clean_stack": 1.61}, {"atom": "In2", "bonds_angstrom": {"O54": 2.092, "O67": 2.128, "O223": 2.159, "O73": 2.229, "O216": 2.358, "O122": 2.362}, "iao_charge": 1.26, "iao_charge_in_the_clean_stack": 1.25}, {"atom": "O79", "bonds_angstrom": {"In8": 2.086, "In48": 2.121, "In4": 2.154}, "bond_angles_degrees": [98.6, 103.4, 129.7], "iao_charge": -0.81, "iao_charge_in_the_clean_stack": -0.79}, {"atom": "In8", "bonds_angstrom": {"O79": 2.086, "O57": 2.089, "O112": 2.151, "O64": 2.263, "O96": 2.292}, "iao_charge": 1.24, "iao_charge_in_the_clean_stack": 1.21}, {"atom": "O115", "bonds_angstrom": {"In18": 2.152, "In7": 2.197, "In1": 2.197}, "bond_angles_degrees": [99.4, 112.3, 134.3], "iao_charge": -0.81, "iao_charge_in_the_clean_stack": -0.81}], "distances_across_the_defect_angstrom": {"Hf153–Hf166": 3.49, "Hf166–In24": 3.76, "Hf153–Hf145": 3.81, "Hf166–Hf145": 3.98, "Hf153–In24": 4.46, "In24–Hf145": 4.49}, "new_bonds_angstrom": {"In2–O216": 2.36, "In8–O64": 2.26, "In13–O174": 2.41, "In17–O57": 2.35, "In38–O225": 2.28, "In48–O122": 2.35}, "broken_bonds_angstrom": {"In2–O79": 3.01, "In8–O115": 2.65, "In8–O239": 3.22, "In46–O225": 3.4, "O129–Hf147": 3.24, "Hf166–O197": 3.01}, "largest_move_of_a_host_atom_angstrom": {"within 5 Å": 0.63, "beyond": 0.81}, "included_correction_for_periodic_images_eV": 0.08, "near_atoms_angstrom": {"O204": [-0.54, -0.59, 1.88], "O202": [-0.14, 0.57, -2.32], "Hf166": [1.45, -1.24, 1.46], "Hf145": [-2.16, 0.38, 1.04], "Hf153": [1.19, 2.1, 0.46], "O231": [-0.89, 2.15, 0.92], "In24": [0.42, -1.44, -2.15], "O177": [2.2, 0.63, 1.42], "O60": [2.29, 1.13, -1.06], "O174": [1.92, -1.95, -0.44], "O197": [-0.85, -3.03, 0.72], "O116": [0.42, 3.19, -1.11], "O191": [-3.32, 0.69, -0.58], "O107": [-1.06, -2.83, -1.99], "O224": [-3.13, -1.57, 0.93], "In18": [1.39, 2.07, -2.75], "O206": [1.13, 3.01, 2.34], "O98": [1.37, -0.74, 3.67], "O183": [1.07, -2.92, 2.55], "O84": [2.27, -1.21, -3.17], "O207": [-3.31, 0.88, 2.47], "O129": [3.3, -1.56, 2.16], "O106": [2.83, 3.35, 0.54], "O61": [-0.16, -1.41, -4.28], "O115": [2.49, 1.38, -4.47], "In7": [1.78, -0.57, -5.18], "O112": [1.07, 3.81, -3.9], "In1": [4.47, 2.21, -3.99], "In8": [2.16, 3.67, -5.75], "O57": [3.86, 4.12, -4.62], "O96": [0.3, 4.76, -6.53], "O79": [2.95, 2.74, -7.44], "In4": [4.46, 1.21, -7.58], "O64": [2.93, -5.41, -6.66], "O223": [-0.23, 2.06, -8.85], "In48": [3.89, 4.43, -8.32], "In2": [1.21, 3.36, -9.81], "O73": [-0.58, 4.69, -9.75], "O67": [2.29, 5.16, -9.46], "O54": [1.31, 1.65, -11.01], "O122": [3.52, 3.09, -10.22], "O216": [1.29, 4.3, -11.97]}}, "change of HSE06's formation energy in a cell of twice the area, eV": 0.12}, {"charge": "+1", "formation_energy_eV": {"HSE06": 2.01, "HISS": 1.76}, "in_HSE06": {"net_spin_moment_mu_B": 1, "atoms": [{"atom": "Hf153", "bonds_angstrom": {"O177": 2.03, "O116": 2.059, "O106": 2.077, "O206": 2.095, "O60": 2.11, "O231": 2.127}, "iao_charge": 1.51, "iao_charge_in_the_clean_stack": 1.55}, {"atom": "Hf166", "bonds_angstrom": {"O177": 2.012, "O129": 2.029, "O174": 2.047, "O183": 2.047, "O204": 2.171, "O98": 2.289}, "iao_charge": 1.46, "iao_charge_in_the_clean_stack": 1.5}, {"atom": "In24", "bonds_angstrom": {"O107": 2.095, "O202": 2.107, "O84": 2.177, "O61": 2.241}, "bond_angles_degrees": [74.1, 79.3, 82.5, 94.0, 124.2, 130.5], "iao_charge": 0.93, "iao_charge_in_the_clean_stack": 1.22}, {"atom": "Hf145", "bonds_angstrom": {"O207": 1.907, "O191": 2.027, "O204": 2.062, "O224": 2.168, "O231": 2.182}, "iao_charge": 1.57, "iao_charge_in_the_clean_stack": 1.61}, {"atom": "In2", "bonds_angstrom": {"O54": 2.099, "O67": 2.12, "O223": 2.142, "O73": 2.237, "O216": 2.347, "O122": 2.359}, "iao_charge": 1.26, "iao_charge_in_the_clean_stack": 1.25}, {"atom": "O79", "bonds_angstrom": {"In8": 2.086, "In48": 2.116, "In4": 2.153}, "bond_angles_degrees": [99.1, 103.9, 127.6], "iao_charge": -0.82, "iao_charge_in_the_clean_stack": -0.79}, {"atom": "In8", "bonds_angstrom": {"O79": 2.086, "O57": 2.088, "O112": 2.143, "O64": 2.294, "O96": 2.347}, "iao_charge": 1.24, "iao_charge_in_the_clean_stack": 1.21}, {"atom": "O115", "bonds_angstrom": {"In18": 2.165, "In7": 2.202, "In1": 2.204}, "bond_angles_degrees": [97.6, 111.4, 134.5], "iao_charge": -0.81, "iao_charge_in_the_clean_stack": -0.81}], "distances_across_the_defect_angstrom": {"Hf153–Hf166": 3.48, "Hf166–In24": 3.75, "Hf153–Hf145": 3.77, "Hf166–Hf145": 3.95, "In24–Hf145": 4.18, "Hf153–In24": 4.24}, "new_bonds_angstrom": {"In2–O216": 2.35, "In8–O64": 2.29, "In13–O174": 2.32, "In17–O57": 2.36, "In38–O225": 2.31, "In48–O122": 2.37}, "broken_bonds_angstrom": {"In2–O79": 3.02, "In8–O115": 2.58, "In8–O239": 3.12, "In24–O174": 2.85, "In46–O225": 3.39, "O129–Hf147": 3.28, "Hf166–O197": 2.97}, "largest_move_of_a_host_atom_angstrom": {"within 5 Å": 0.68, "beyond": 0.79}, "hirshfeld_spins": {"In24": 0.31, "Hf166": 0.07, "O202": 0.07, "O107": 0.07}, "hyperfine_couplings_MHz": [{"atom": "In24", "isotope": "In-115", "isotropic": 3897.3, "principal_values": [3830.9, 3837.5, 4023.6]}, {"atom": "O202", "isotope": "O-17", "isotropic": -101.2, "principal_values": [-122.7, -91.0, -90.0]}, {"atom": "O107", "isotope": "O-17", "isotropic": -72.0, "principal_values": [-93.9, -61.1, -61.0]}, {"atom": "O174", "isotope": "O-17", "isotropic": -44.3, "principal_values": [-59.6, -36.6, -36.5]}], "localised_orbitals": [{"eV": 2.41, "spin": "up", "filling": 1.0, "share_on_the_near_atoms": 0.76, "largest_shares": {"In24": 0.29, "O202": 0.1, "O107": 0.07, "O174": 0.07}}], "included_correction_for_periodic_images_eV": 0.0, "near_atoms_angstrom": {"O204": [-0.55, -0.63, 1.96], "Hf145": [-2.12, 0.33, 1.03], "Hf153": [1.18, 2.05, 0.46], "In24": [0.21, -1.2, -2.07], "Hf166": [1.46, -1.28, 1.46], "O231": [-0.89, 2.13, 0.94], "O202": [-0.19, 0.82, -2.52], "O177": [2.21, 0.59, 1.42], "O60": [2.3, 1.13, -1.08], "O174": [2.2, -2.12, -0.26], "O197": [-0.82, -3.05, 0.75], "O116": [0.44, 3.22, -1.06], "O191": [-3.3, 0.66, -0.58], "O224": [-3.12, -1.6, 0.93], "O107": [-1.08, -2.86, -2.0], "In18": [1.43, 2.15, -2.76], "O84": [2.14, -1.2, -3.07], "O206": [1.14, 2.96, 2.35], "O98": [1.37, -0.76, 3.69], "O183": [1.11, -2.95, 2.58], "O207": [-3.28, 0.85, 2.46], "O129": [3.32, -1.56, 2.23], "O106": [2.84, 3.3, 0.55], "O61": [-0.23, -1.34, -4.27], "O115": [2.5, 1.42, -4.49], "In7": [1.74, -0.55, -5.13], "O112": [1.06, 3.87, -3.91], "In1": [4.49, 2.21, -3.97], "In8": [2.15, 3.65, -5.75], "O57": [3.86, 4.1, -4.64], "O96": [0.29, 4.82, -6.56], "O79": [2.93, 2.75, -7.47], "In4": [4.43, 1.22, -7.59], "O64": [2.92, -5.4, -6.67], "O223": [-0.25, 2.11, -8.91], "In48": [3.87, 4.45, -8.32], "In2": [1.19, 3.39, -9.84], "O73": [-0.6, 4.73, -9.77], "O67": [2.28, 5.17, -9.47], "O54": [1.3, 1.67, -11.04], "O122": [3.5, 3.11, -10.25], "O216": [1.28, 4.33, -11.99]}}, "change of HSE06's formation energy in a cell of twice the area, eV": -0.18}, {"charge": "0", "formation_energy_eV": {"HSE06": 4.89, "HISS": 5.28}, "in_HSE06": {"net_spin_moment_mu_B": 0, "atoms": [{"atom": "Hf153", "bonds_angstrom": {"O177": 2.014, "O116": 2.064, "O206": 2.093, "O106": 2.123, "O231": 2.14, "O60": 2.158}, "iao_charge": 1.48, "iao_charge_in_the_clean_stack": 1.55}, {"atom": "Hf166", "bonds_angstrom": {"O174": 2.011, "O177": 2.031, "O129": 2.068, "O183": 2.069, "O204": 2.174, "O98": 2.292}, "iao_charge": 1.41, "iao_charge_in_the_clean_stack": 1.5}, {"atom": "In24", "bonds_angstrom": {"O202": 2.139, "O107": 2.161, "O84": 2.4, "Hf145": 3.529}, "bond_angles_degrees": [78.3, 95.0, 96.0, 100.7, 113.2, 163.3], "iao_charge": 0.57, "iao_charge_in_the_clean_stack": 1.22}, {"atom": "Hf145", "bonds_angstrom": {"O207": 1.922, "O204": 2.04, "O191": 2.055, "O224": 2.165, "O231": 2.192, "In24": 3.529}, "iao_charge": 1.54, "iao_charge_in_the_clean_stack": 1.61}, {"atom": "O61", "bonds_angstrom": {"In5": 2.149, "In7": 2.231, "In12": 2.281, "In51": 2.359}, "bond_angles_degrees": [91.3, 96.4, 102.2, 102.5, 121.6, 135.9], "iao_charge": -0.82, "iao_charge_in_the_clean_stack": -0.83}, {"atom": "O174", "bonds_angstrom": {"Hf166": 2.011, "Hf147": 2.031}, "bond_angles_degrees": [125.6], "iao_charge": -0.78, "iao_charge_in_the_clean_stack": -0.8}, {"atom": "In51", "bonds_angstrom": {"O111": 2.111, "O109": 2.171, "O121": 2.175, "O128": 2.19, "O61": 2.359}, "iao_charge": 1.24, "iao_charge_in_the_clean_stack": 1.25}, {"atom": "O83", "bonds_angstrom": {"In52": 2.176, "In32": 2.228, "In37": 2.255, "In11": 2.388}, "bond_angles_degrees": [89.3, 90.9, 93.5, 103.7, 105.4, 163.2], "iao_charge": -0.82, "iao_charge_in_the_clean_stack": -0.81}], "distances_across_the_defect_angstrom": {"Hf166–In24": 3.21, "Hf153–Hf166": 3.42, "In24–Hf145": 3.53, "Hf153–In24": 3.63, "Hf153–Hf145": 3.69, "Hf166–Hf145": 3.82}, "new_bonds_angstrom": {"In24–Hf145": 3.53, "In51–O61": 2.36}, "broken_bonds_angstrom": {"In24–O61": 3.37, "In24–O174": 2.71, "In51–O83": 2.79, "O129–Hf147": 3.14, "Hf166–O197": 2.98}, "largest_move_of_a_host_atom_angstrom": {"within 5 Å": 0.65, "beyond": 0.37}, "localised_orbitals": [{"eV": 1.46, "spin": "both", "filling": 1.0, "share_on_the_near_atoms": 0.87, "largest_shares": {"In24": 0.35, "O202": 0.09, "O174": 0.07, "Hf166": 0.06}}], "included_correction_for_periodic_images_eV": -0.01, "near_atoms_angstrom": {"In24": [0.1, -0.95, -1.45], "O204": [-0.59, -0.69, 2.11], "Hf153": [1.14, 1.96, 0.45], "Hf145": [-2.07, 0.25, 1.06], "Hf166": [1.4, -1.29, 1.47], "O231": [-0.92, 2.12, 1.0], "O177": [2.23, 0.56, 1.39], "O202": [-0.19, 0.71, -2.77], "O60": [2.36, 1.19, -1.16], "O174": [2.03, -2.32, -0.14], "O116": [0.33, 3.09, -1.08], "O197": [-0.86, -3.11, 0.76], "O191": [-3.29, 0.57, -0.56], "O107": [-1.09, -2.67, -1.98], "O224": [-3.11, -1.64, 0.93], "In18": [1.35, 2.1, -2.78], "O84": [1.94, -1.2, -2.98], "O206": [1.14, 2.9, 2.32], "O98": [1.42, -0.84, 3.71], "O183": [1.07, -2.99, 2.61], "O207": [-3.24, 0.82, 2.47], "O129": [3.31, -1.57, 2.2], "O106": [2.81, 3.27, 0.5], "In5": [-1.34, 0.36, -4.38], "O61": [-0.34, -1.51, -4.75], "Hf147": [3.62, -3.59, -0.18], "In12": [-1.15, -3.48, -3.93], "In7": [1.68, -0.64, -5.13], "O128": [-2.27, -0.36, -6.23], "O121": [0.5, -0.56, -7.13], "O111": [-0.93, -3.94, -5.99], "In51": [-1.07, -2.05, -6.93], "In11": [-0.95, 1.0, -7.37], "O109": [-2.18, -3.22, -8.37], "O83": [-1.81, -0.44, -9.08], "In52": [-3.71, 0.62, -9.06], "In37": [-0.59, 0.69, -10.6], "In32": [-2.64, -2.19, -10.17]}}}], "to_add_to_HSE06's_formation_energies_eV": {"with O from amorphous HfO₂ that is in equilibrium with the element Hf": -5.2}, "charges_tried_and_not_held": {"r²SCAN": {"0": "an electron lay in the stack's own empty states, wholly or in part"}}, "agreement_of_the_functionals": {"formation_energies_of_one_sign": "2 of 3"}, "run_times": ["r²SCAN relaxation in our DFT code, 6 runs (249 to 250 atoms): 114 to 444 s each on 16 vCPUs (AMD EPYC, Intel Xeon).", "search of the defect's forms with the learned potential PET-MAD, 2 runs (249 atoms): 162 to 279 s each on 16 vCPUs (Intel Xeon).", "r²SCAN single point with a search for lower states in our DFT code, 2 runs (249 to 250 atoms): 163 to 370 s each on 32 vCPUs (AMD EPYC, Intel Xeon).", "r²SCAN rough single points on the proposed forms in our DFT code (249 atoms): 98 s on 16 vCPUs (Intel Xeon).", "relaxations with a learned potential, and not DFT, 2 runs (249 atoms): 7 to 8 s each on one shared H100.", "HSE06 relaxation in our DFT code, 4 runs (249 to 250 atoms): 19 to 53 s each on one H200.", "HSE06 single point with a search for lower states in our DFT code, 4 runs (249 to 250 atoms): 55 to 114 s each on one H200.", "HISS single point with a search for lower states in our DFT code, 4 runs (249 to 250 atoms): 72 to 132 s each on one H200.", "TASK single point with a search for lower states in our DFT code, 4 runs (249 to 250 atoms): 154 to 614 s each on 32 vCPUs (AMD EPYC, Intel Xeon).", "HSE06 single point with a search for lower states in our DFT code, 2 runs (249 atoms): 1,918 to 3,312 s each on 32 vCPUs (AMD EPYC).", "HSE06 relaxation in our DFT code, 4 runs (499 to 500 atoms): 877 to 4,520 s each on 60 vCPUs (AMD EPYC, Intel Xeon)."]}